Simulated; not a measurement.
{"formula": "Cs3BiPa2O9", "space_group": "P-3m1", "property": "electric field gradients and quadrupole couplings", "method": {"name": "r²SCAN", "program": "dft", "known_error": "In our tests on 74 crystals, 83 quadrupole couplings of various elements lay typically 10% from the measured ones, and within 25% four times in five, though small ones can be far off."}, "notes": ["The gradients are for atoms at rest. Vzz is the tensor's principal value of largest size. A coupling is the size of eQVzz/h, for the isotope's tabulated quadrupole moment Q (Stone, IAEA, INDC(NDS)-0833, 2021, and for Bi arXiv:2503.19488). A site's number counts its element's sites in the structure's order. The gradients are calculated with harder PAW data than usual, which can change the gradients at elements other than Bi by about a tenth.", "Spin–orbit coupling is left out, which can move the gradients at and beside Bi and Pa. In our tests it moved some heavy elements' by next to nothing, and Bi's in Bi₂Se₃ by over half.", "The remaining notes are on the crystal's structure and ground state.", "Few compounds of Pa have been made, so a missing competing phase is likelier than usual.", "Where empty 5f levels set the gap, that in r²SCAN can be far narrower than a hybrid functional's, and we haven't tested it against measurement.", "With spin–orbit coupling a gap in r²SCAN is usually too narrow, so it needn't be nearer the real one than the gap without."], "structure": {"cell": {"a": 6.197, "c": 7.592}, "sites": [["Cs", "1a", 0, 0, 0], ["Cs", "2d", "1/3", "2/3", 0.3351], ["Bi", "1b", 0, 0, 0.5], ["Pa", "2d", "1/3", "2/3", 0.829], ["O", "3e", 0.5, 0, 0], ["O", "6i", 0.1651, 0.8349, 0.6651]], "relaxed_in": "r²SCAN", "starting_structure": "a calculated one from the Alexandria database"}, "values": {"sites": {"Cs1": {"Vzz_1e21_V_per_m2": -1.66, "asymmetry": 0.0, "isotope": "133Cs", "quadrupole_coupling_size_MHz": 0.138, "highest_NQR_line_MHz": 0.03}, "Cs2": {"Vzz_1e21_V_per_m2": 0.92, "asymmetry": 0.0, "isotope": "133Cs", "quadrupole_coupling_size_MHz": 0.077, "highest_NQR_line_MHz": 0.016}, "Bi": {"Vzz_1e21_V_per_m2": 0.36, "asymmetry": 0.0, "Vzz_axis": "along c", "isotope": "209Bi", "quadrupole_coupling_size_MHz": 3.64, "highest_NQR_line_MHz": 0.606}, "Pa": {"Vzz_1e21_V_per_m2": -0.33, "asymmetry": 0.0}, "O1": {"Vzz_1e21_V_per_m2": 1.85, "asymmetry": 0.01, "isotope": "17O", "quadrupole_coupling_size_MHz": 1.15, "highest_NQR_line_MHz": 0.344}, "O2": {"Vzz_1e21_V_per_m2": 10.8, "asymmetry": 0.0, "isotope": "17O", "quadrupole_coupling_size_MHz": 6.71, "highest_NQR_line_MHz": 2.01}}}, "ground_state": {"method": "r²SCAN", "program": "dft", "energy_above_hull_meV_per_atom": 18, "magnetic_order": "none"}, "notes_on_the_results": {"notes": ["By Löwdin's projections, Bi's p orbital along the axis of Vzz holds 0.55 electrons, and the two across it 0.55 each on average. These counts move charge from anions to cations, so they compare only between sites with like neighbours, and to about 0.03 electron. In our tests an imbalance of under 0.2 electron followed the gradient poorly."]}, "run_times": {"this_property": ["r²SCAN single point with electric field gradients (15 atoms, 144 k-points, 800 eV cutoff): 95 s on 4 vCPUs (Intel Xeon).", "r²SCAN single point (15 atoms, 144 k-points): 29 s on 4 vCPUs (Intel Xeon).", "Together these used 8.3 vCPU-minutes."]}}